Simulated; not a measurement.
{"formula": "Sc3In", "space_group": "P6_3/mmc", "property": "relaxed structure and ground state", "method": {"name": "rev-vdW-DF2", "program": "VASP 6.6.1", "in_general": "The crystal is relaxed with density functional theory in VASP, a plane-wave PAW code, using rev-vdW-DF2, a nonlocal van der Waals functional, with spin. DFT starts from a learned potential's guess (PET-MAD or PET-OMat) where that lies near the starting structure, and from the starting structure too where the guess goes far. A few collinear magnetic orders are tried wherever a moment survives, and the relaxation keeps the starting symmetry unless such an order lowers it. All this is at 0 K, for perfectly ordered crystals, without zero-point energy, spin–orbit coupling or a Hubbard U. VASP gives the energies, forces and stresses, and our own optimiser moves the atoms and the cell, with the stress corrected for the finite cutoff."}, "caution": "Some of these results are doubtful; see the notes after them.", "structure": {"cell": {"a": 6.354, "c": 5.173}, "sites": [["Sc", "6h", 0.8315, 0.663, 0.25], ["In", "2c", "1/3", "2/3", 0.25]], "relaxed_in": "rev-vdW-DF2", "starting_structure": "a measured one from the Crystallography Open Database", "before_relaxation": {"space_group": "P6_3/mmc", "cell": {"a": 6.421, "c": 5.183}, "sites": [["Sc", "6h", 0.833, 0.666, 0.25], ["In", "2c", "1/3", "2/3", 0.25]]}}, "values": {"volume_Å3_per_atom": 22.61, "density_g_per_cm3": 4.58, "formation_energy_eV_per_atom": -0.315, "band_gap_eV": 0.0, "magnetic_order": "ferromagnetic", "net_spin_moment_μB_per_formula_unit": 1.35, "largest_atomic_spin_moment_μB": 0.32}, "measured": ["Measured at an unlisted temperature: a = 6.421 Å and c = 5.183 Å (Compton and Matthias, Acta Crystallographica 15, 94, 1962; COD 2310365). The relaxed volume is 2.3% smaller. In the measured cell, the relaxed fractional coordinates put every atom within 0.02 Å of its measured place."], "notes_on_the_results": {"notes": ["Relaxed Sc₃In: space group P6_3/mmc, 8 atoms in the primitive cell, 22.61 Å³ per atom, 4.58 g/cm³", "Neighbours: Sc has 8 Sc (2 at 3.14, 4 at 3.18 and 2 at 3.21 Å) and 4 In (2 at 3.16 and 2 at 3.18 Å) [anticuboctahedron]. In has 12 Sc (6 at 3.16 and 6 at 3.18 Å) [anticuboctahedron].", "Formation energy: −0.315 eV per atom, from hcp Sc (space group P6_3/mmc) and tetragonal In (space group I4/mmm).", "Magnetism: undecided, since the lowest states are too close to rank with confidence. One has opposed spins and no net moment, and the results here are for another, which is ferromagnetic, with a net moment of 1.35 μB per formula unit (μ₀M = 0.174 T). The moments within atomic spheres, whose radii are about 0.4 of each atom's shortest bond and so grow with it, are Sc 0.32 μB. DFT often gives a metal weak moments that the real one lacks, so these may not be real.", "This is the lowest state found from ten collinear starts. On the structure relaxed from parallel spins, rougher runs with fewer k-points give the states these energies in meV per Sc, by the share of Sc–Sc pairs that are opposed: parallel, 0; half at 3.18 Å, 2/3 at 3.21 Å and half at 4.47 Å (0.2 μB on Sc), +3.5; half at 3.18 Å, none at 3.21 Å and half at 4.47 Å (0.2 μB on Sc), +6.0; none at 3.18 Å, none at 3.21 Å and half at 4.47 Å (0.2 μB on only 2/3 of the Sc), +6.9. With each relaxed and with the full k-points, the best other state lies 4.3 meV per Sc higher. The list leaves out the state without moments, which lies at +16.6.", "Band gap (rev-vdW-DF2): none, so it is a metal. The density of states at the Fermi level, averaged over about 0.1 eV, is 1.26 per eV per atom. Its spin polarisation is 42%, in favour of the majority spin."]}, "run_times": {"this_calculation": ["VASP, rev-vdW-DF2 single point, 10 runs (8 atoms): from 54 s (150 k-points, light settings) to 3.7 min (384 k-points, spin-polarised) on 16 vCPUs, summing to 21 min.", "VASP, rev-vdW-DF2 single point, 5 runs (16 atoms, spin-polarised): from 3.8 min (75 k-points, light settings) to 20 min (192 k-points) on 32 vCPUs, summing to 53 min.", "The learned potential PET-OMat, finite-difference Hessian to precondition DFT's relaxation, 2 runs: 10 s (8 atoms) and 12 s (16 atoms) on 4 vCPUs (Intel Xeon).", "VASP, rev-vdW-DF2 relaxation (8 atoms, 150 k-points, spin-polarised, 3 steps): 5.0 min on 16 vCPUs (AMD EPYC).", "VASP, rev-vdW-DF2 relaxation (16 atoms, 192 k-points, spin-polarised, 3 steps): 18 min on 32 vCPUs (AMD EPYC).", "VASP, rev-vdW-DF2 single point with band energies (8 atoms, 384 k-points, bands at 84 k-points, spin-polarised): 8.5 min on 16 vCPUs (Intel Xeon).", "Together these used 47 vCPU-hours."]}}